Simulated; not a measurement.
{"material": "amorphous SiO₂/largely crystalline HfO₂ with an oxide layer of 75% Na and 25% Li", "family": "dipole layers between amorphous silica and largely crystalline hafnia", "design": {"dopant": "Li", "codopant": "Na", "share": 75}, "added_cations_1e14_per_cm2": {"Li": 1.81, "Na": 5.44}, "method": "Learned potentials made this structure. NEP89 quenched the two films, and PET-MAD relaxed them, and then, with every mass set to 25 u, melted the middle of the stack at 5000 K, held it at 3200 K for 4.5 ps, cooled it to 1400 K in 9 ps and then to 100 K, and relaxed it. r²SCAN at 500 eV (PAW, Γ point, dipole correction) then relaxed it for up to 12 steps, towards 0.12 eV/Å. Atoms tagged 0 stayed where the potentials put them, and those tagged 2 moved as one body. The undoped stacks' and crystalline oxides' values were calculated beforehand in the DFT code, with the same PAW files. A threshold shift is the vacuum step of a blank, which is the same stack with a layer of HfO₂, less this stack's.", "check_against_measurements": "This method missed its check: for six elements, differences between mean shifts were 0.32 V off, where 0.25 was allowed and predicting no change gives 0.44. That supports a large change's direction, and not its size. The other quantities are unchecked. No measured shift was compared for Li. No measured shift was compared for Na.", "limits": "There is no silicon channel, gate metal or fixed charge, and the layer was put at the interface by hand. The potentials have no explicit long-range electrostatics. PET-MAD's energies favour large dipoles more than r²SCAN's do, so it probably exaggerates differences between layers. The slab's free faces can set its gap. The melt's height is fixed by an assumed volume for each oxide, which the added thickness mostly repeats.", "note": "This is one small glass. Its step scatters from glass to glass by 0.6 to 1.2 V, depending on the layer, so only the mean of many is a prediction. A state's shares are as the DFT code divides it among the atoms, and another division would give other shares.", "zero_of_the_shifts": "The blank only adds HfO₂ to HfO₂, which should shift nothing, yet its vacuum step lies 0.26 ± 0.05 V from that of the stack with no layer, for an unknown cause. So the zero of these shifts is unsure by about that much, and those from the blank were mostly more negative than the measured ones.", "threshold_shift_of_all_cells_V": {"mean": -1.454, "standard_error": 0.088, "cells": 125, "mean_from_the_stack_with_no_layer": -1.189}, "r2SCAN": {"vacuum_step_hafnia_less_silica_eV": 0.276, "slab_gap_eV": 3.983, "highest_filled_state_shares": {"O": 0.95, "Si": 0.0, "Hf": 0.05, "Na": 0.0, "Li": 0.0}, "lowest_empty_state_shares": {"O": 0.68, "Si": 0.24, "Hf": 0.02, "Na": 0.06, "Li": 0.01}, "threshold_shift_V": -2.106, "largest_force_left_eV_per_angstrom": 0.084, "dopants": {"Li": {"effective_coordination_number": 3.47, "oxygen_bond_angstrom": 1.929, "share_of_its_oxygens_on_Si": 0.83, "share_of_its_oxygens_on_Hf": 0.5}, "Na": {"effective_coordination_number": 3.7, "oxygen_bond_angstrom": 2.366, "share_of_its_oxygens_on_Si": 0.35, "share_of_its_oxygens_on_Hf": 0.75}}, "Si_O_Si_bridges": 44, "oxygens_on_one_Si": 9, "O_O_bonds": 0}, "structure_from_the_learned_potentials": {"cell_angstrom": [10.5, 10.5, 28.0], "elements": "O O Si O O Si O O O O Si Si O Si O O Si Si Si O Si O O O Si Si O O O O Si Si O O O O Si O O O O O Si O Si Si O Si O O O O Si O O O O O O O O Si O Si Si Si O O Si O O O O O Hf O O O O O O Hf Hf Hf Hf O Hf Hf O O O O O O O Hf O Hf O O O O O O Hf O Hf Hf O O Hf O Hf O O O O O Hf Hf Hf O O Hf O O O Hf O O O Hf Hf O O Hf O O O O Hf Hf O O O O Na Na Na Na Na O Na Li Li O", "tags": "100111001101111001110010100101000110100000010100001100010110011111110101211221212111122111112222212112211222112221221111111122221112212212112222111111111111", "positions_angstrom": [[10.208, 5.564, 10.692], [4.109, 6.675, 7.478], [1.584, 4.051, 8.001], [3.308, 0.372, 12.848], [7.627, 5.678, 10.89], [1.306, 5.622, 10.563], [2.352, 7.379, 5.725], [8.678, 5.124, 7.618], [3.579, 1.476, 10.388], [8.739, 3.571, 9.742], [1.629, 8.667, 6.445], [8.884, 4.68, 10.978], [1.3, 9.226, 12.79], [1.574, 8.558, 9.635], [2.71, 7.457, 13.953], [1.655, 8.47, 8.072], [7.398, 9.168, 8.534], [2.888, 9.161, 13.361], [7.782, 10.32, 11.416], [1.12, 0.982, 11.499], [3.836, 0.393, 6.303], [2.869, 3.189, 7.533], [2.722, 5.017, 14.375], [0.127, 3.354, 7.837], [1.867, 6.105, 13.539], [7.943, 5.652, 6.254], [7.91, 9.407, 5.434], [0.281, 9.179, 10.352], [6.96, 10.434, 7.614], [1.845, 7.057, 10.11], [5.672, 6.67, 7.898], [6.789, 10.482, 5.993], [5.194, 10.15, 5.753], [2.744, 9.61, 9.939], [4.185, 8.658, 12.447], [5.534, 3.272, 6.659], [0.342, 10.054, 11.732], [0.074, 8.82, 5.957], [6.182, 8.06, 8.593], [6.534, 6.389, 6.566], [7.602, 4.289, 5.382], [2.514, 9.981, 6.051], [3.943, 3.288, 6.304], [5.161, 9.838, 10.143], [9.007, 8.393, 6.16], [5.358, 8.69, 11.341], [3.984, 0.674, 7.908], [2.973, 6.073, 6.472], [8.116, 2.613, 7.285], [3.692, 1.853, 5.549], [8.978, 3.996, 12.442], [1.79, 4.416, 9.594], [9.042, 3.619, 8.133], [3.614, 4.779, 5.65], [7.008, 1.477, 5.349], [5.44, 7.122, 10.892], [8.846, 6.849, 5.607], [1.99, 5.502, 12.029], [10.433, 3.606, 14.757], [8.65, 8.45, 7.758], [5.913, 5.393, 8.866], [3.888, 0.144, 9.495], [7.145, 1.247, 11.41], [8.955, 3.762, 14.08], [2.67, 1.464, 11.791], [6.027, 5.627, 10.54], [9.28, 10.207, 12.16], [5.35, 4.398, 11.278], [7.038, 2.917, 6.119], [7.972, 9.669, 9.921], [1.665, 5.462, 7.223], [2.845, 2.801, 12.609], [0.431, 5.983, 22.645], [7.295, 5.883, 17.572], [3.251, 4.27, 18.358], [8.071, 7.724, 20.636], [5.35, 0.729, 20.831], [1.759, 2.926, 17.953], [8.115, 2.472, 22.59], [3.999, 9.757, 18.887], [0.425, 2.483, 22.65], [3.654, 1.21, 14.853], [5.246, 9.683, 17.192], [0.085, 5.698, 16.029], [3.723, 6.336, 15.696], [0.424, 9.486, 22.651], [6.823, 4.224, 22.218], [6.932, 1.601, 15.8], [9.369, 9.419, 18.938], [1.112, 0.496, 17.53], [6.594, 0.797, 17.759], [9.369, 5.95, 19.052], [8.071, 4.222, 20.632], [8.115, 9.469, 22.596], [5.35, 4.229, 20.828], [1.573, 7.734, 22.222], [0.1, 0.731, 20.834], [2.809, 0.975, 18.477], [2.821, 7.74, 20.635], [4.512, 4.749, 16.765], [6.748, 9.159, 12.094], [8.071, 0.721, 20.638], [5.35, 7.732, 20.83], [4.089, 2.561, 19.001], [0.412, 2.23, 16.619], [0.098, 7.734, 20.835], [4.235, 2.48, 21.117], [6.821, 7.724, 22.221], [0.382, 6.275, 14.113], [6.929, 8.666, 17.814], [1.571, 0.734, 22.225], [8.12, 5.968, 22.591], [9.486, 2.478, 21.119], [8.023, 2.463, 14.324], [5.674, 2.477, 22.645], [2.866, 9.485, 22.595], [5.538, 6.26, 14.855], [9.196, 2.4, 19.005], [8.579, 7.663, 18.268], [8.406, 0.625, 18.455], [8.429, 4.23, 18.452], [9.054, 1.13, 16.588], [4.281, 7.937, 16.758], [6.511, 4.953, 16.005], [2.822, 4.232, 20.632], [2.872, 5.984, 22.586], [2.869, 2.487, 22.594], [9.488, 5.978, 21.119], [9.949, 4.122, 17.166], [3.907, 5.947, 19.094], [7.167, 3.312, 17.061], [9.484, 9.481, 21.122], [6.82, 0.724, 22.222], [6.0, 10.335, 15.367], [5.678, 5.978, 22.642], [4.238, 5.981, 21.113], [9.773, 7.394, 16.681], [0.1, 4.229, 20.834], [1.91, 5.871, 16.86], [5.314, 2.454, 14.901], [1.576, 4.231, 22.22], [4.234, 9.481, 21.12], [5.673, 9.477, 22.648], [2.821, 0.738, 20.638], [8.249, 5.018, 14.88], [3.031, 9.719, 14.887], [2.533, 7.715, 18.473], [0.79, 9.424, 15.83], [6.128, 2.531, 9.866], [6.306, 8.344, 14.208], [6.322, 2.778, 12.746], [3.927, 0.814, 16.816], [5.603, 7.042, 18.556], [1.703, 3.363, 13.985], [3.708, 4.35, 12.18], [1.885, 1.954, 15.253]]}, "structure_after_r2SCAN": {"cell_angstrom": [10.5, 10.5, 28.0], "elements": "O O Si O O Si O O O O Si Si O Si O O Si Si Si O Si O O O Si Si O O O O Si Si O O O O Si O O O O O Si O Si Si O Si O O O O Si O O O O O O O O Si O Si Si Si O O Si O O O O O Hf O O O O O O Hf Hf Hf Hf O Hf Hf O O O O O O O Hf O Hf O O O O O O Hf O Hf Hf O O Hf O Hf O O O O O Hf Hf Hf O O Hf O O O Hf O O O Hf Hf O O Hf O O O O Hf Hf O O O O Na Na Na Na Na O Na Li Li O", "tags": "100111001101111001110010100101000110100000010100001100010110011111110101211221212111122111112222212112211222112221221111111122221112212212112222111111111111", "positions_angstrom": [[10.131, 5.551, 10.622], [4.109, 6.675, 7.478], [1.584, 4.051, 8.001], [3.285, 0.317, 12.764], [7.574, 5.621, 10.913], [1.228, 5.644, 10.531], [2.352, 7.379, 5.725], [8.678, 5.124, 7.618], [3.555, 1.5, 10.36], [8.701, 3.539, 9.713], [1.629, 8.667, 6.445], [8.838, 4.632, 10.949], [1.222, 9.252, 12.686], [1.501, 8.614, 9.628], [2.521, 7.462, 13.904], [1.655, 8.47, 8.072], [7.398, 9.168, 8.534], [2.792, 9.15, 13.314], [7.704, 10.36, 11.4], [1.093, 1.062, 11.483], [3.836, 0.393, 6.303], [2.869, 3.189, 7.533], [2.545, 4.992, 14.3], [0.127, 3.354, 7.837], [1.696, 6.102, 13.489], [7.943, 5.652, 6.254], [7.91, 9.407, 5.434], [0.205, 9.306, 10.266], [6.96, 10.434, 7.614], [1.716, 7.116, 10.135], [5.672, 6.67, 7.898], [6.789, 10.482, 5.993], [5.194, 10.15, 5.753], [2.68, 9.651, 9.939], [4.121, 8.589, 12.458], [5.534, 3.272, 6.659], [0.277, 10.141, 11.677], [0.074, 8.82, 5.957], [6.182, 8.06, 8.593], [6.534, 6.389, 6.566], [7.602, 4.289, 5.382], [2.514, 9.981, 6.051], [3.943, 3.288, 6.304], [5.098, 9.809, 10.149], [9.007, 8.393, 6.16], [5.31, 8.69, 11.369], [3.984, 0.674, 7.908], [2.973, 6.073, 6.472], [8.116, 2.613, 7.285], [3.692, 1.853, 5.549], [8.966, 3.859, 12.347], [1.779, 4.454, 9.577], [9.042, 3.619, 8.133], [3.614, 4.779, 5.65], [7.008, 1.477, 5.349], [5.447, 7.136, 10.888], [8.846, 6.849, 5.607], [1.892, 5.483, 11.989], [10.287, 3.532, 14.671], [8.65, 8.45, 7.758], [5.913, 5.393, 8.866], [3.856, 0.144, 9.498], [7.026, 1.267, 11.316], [8.814, 3.571, 13.966], [2.668, 1.463, 11.777], [5.984, 5.626, 10.549], [9.22, 10.308, 12.112], [5.241, 4.419, 11.259], [7.038, 2.917, 6.119], [7.931, 9.652, 9.935], [1.665, 5.462, 7.223], [2.931, 2.748, 12.666], [0.185, 5.948, 22.526], [7.064, 5.676, 17.373], [2.979, 4.234, 18.3], [7.825, 7.689, 20.517], [5.104, 0.694, 20.712], [1.526, 2.86, 17.876], [7.869, 2.438, 22.472], [3.793, 9.722, 18.75], [0.179, 2.448, 22.531], [3.615, 1.226, 14.781], [5.003, 9.638, 17.069], [-0.11, 5.632, 15.941], [3.54, 6.257, 15.654], [0.178, 9.451, 22.532], [6.577, 4.189, 22.099], [6.881, 1.486, 15.697], [9.089, 9.335, 18.794], [0.933, 0.429, 17.394], [6.477, 0.599, 17.614], [9.126, 5.923, 18.919], [7.825, 4.187, 20.514], [7.869, 9.434, 22.478], [5.104, 4.194, 20.709], [1.327, 7.699, 22.103], [-0.146, 0.696, 20.715], [2.604, 0.948, 18.372], [2.575, 7.705, 20.516], [4.254, 4.652, 16.714], [6.687, 9.204, 12.117], [7.825, 0.686, 20.519], [5.104, 7.697, 20.711], [3.864, 2.537, 18.896], [0.262, 2.167, 16.493], [-0.148, 7.699, 20.716], [3.989, 2.444, 20.998], [6.575, 7.689, 22.102], [0.197, 6.227, 14.022], [6.654, 8.475, 17.492], [1.325, 0.699, 22.106], [7.874, 5.933, 22.472], [9.24, 2.443, 21.001], [7.996, 2.184, 14.138], [5.428, 2.442, 22.526], [2.62, 9.45, 22.477], [5.317, 6.109, 14.784], [9.023, 2.37, 18.903], [8.319, 7.58, 18.071], [8.262, 0.597, 18.368], [8.214, 4.188, 18.324], [8.909, 1.063, 16.477], [4.023, 7.903, 16.636], [6.182, 4.619, 15.821], [2.576, 4.197, 20.513], [2.626, 5.949, 22.467], [2.623, 2.452, 22.475], [9.242, 5.943, 21.0], [9.75, 4.064, 17.042], [3.656, 5.927, 18.973], [7.032, 3.116, 16.984], [9.238, 9.446, 21.004], [6.574, 0.689, 22.104], [5.647, 10.421, 15.185], [5.432, 5.942, 22.523], [3.992, 5.946, 20.995], [9.554, 7.338, 16.527], [-0.146, 4.194, 20.715], [1.68, 5.813, 16.778], [5.334, 2.652, 14.919], [1.33, 4.196, 22.101], [3.988, 9.446, 21.002], [5.427, 9.442, 22.53], [2.575, 0.703, 20.52], [7.925, 4.742, 14.674], [2.887, 9.752, 14.823], [2.32, 7.694, 18.363], [0.679, 9.316, 15.736], [5.952, 2.589, 9.839], [6.138, 8.233, 14.252], [6.194, 2.78, 12.686], [3.774, 0.855, 16.745], [5.399, 6.888, 18.363], [1.6, 3.316, 13.928], [3.65, 4.413, 12.304], [1.812, 1.932, 15.177]]}, "run_times": ["melt and quench of 2 cells with the learned potential PET-MAD, 64 runs (156 atoms): 2,071 to 7,393 s each on 4 vCPUs (AMD EPYC, Intel Xeon).", "r²SCAN relaxation, 126 runs (156 atoms): 105 to 1,042 s each on 16 vCPUs (AMD EPYC, Intel Xeon).", "HSE06 single point, 4 runs (156 atoms): 309 to 415 s each on 16 vCPUs (AMD EPYC)."]}